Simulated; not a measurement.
{"formula": "Ca(O2)2", "space_group": "P2/m", "property": "band gap", "method": {"name": "HSE06, without phonons or spin–orbit coupling", "program": "dft", "known_error": "We have no test on such magnets, and in our tests on 44 magnetic insulators of 3d metals HSE06 missed the measured gap by 0.7 eV on average."}, "notes": ["Whether the gap is direct is judged in the zone of the magnetic cell, which is twice as large as the crystal's primitive cell and folds its bands.", "The remaining notes are on the crystal's structure and ground state.", "r²SCAN+rVV10 can choose the wrong magnetic order, or give one to a crystal that really has none."], "caution": "The crystal's structure or ground state is in some doubt; see the notes after the results.", "values": {"band_gap_eV": 2.35, "gap_type": "direct", "least_direct_gap_eV": 2.35, "sizes_of_the_largest_moments_within_atomic_spheres_μB": {"O": 0.56}}, "structure": {"cell": {"a": 3.239, "b": 3.191, "c": 6.484, "beta": 97.14}, "sites": [["Ca", "1a", 0, 0, 0], ["O", "2m", 0.1049, 0, 0.4293], ["O", "2n", 0.4713, 0.5, 0.8828]], "relaxed_in": "r²SCAN+rVV10", "starting_structure": "a calculated one from the Alexandria database"}, "ground_state": {"method": "r²SCAN+rVV10", "program": "dft", "energy_above_hull_meV_per_atom": 87, "band_gap_eV": 0.89, "magnetic_order": "antiferromagnetic"}, "notes_on_the_results": {"notes": ["The remaining notes are on the crystal's structure and ground state.", "The crystal's strongest bonds, judged by their lengths, formed layers before its relaxation, and now form a three-dimensional network."]}, "run_times": {"this_property": ["HSE06 single point with band energies (10 atoms, 60 k-points, bands at 6 k-points, spin-polarised): 22 s on 16 vCPUs (AMD EPYC)."]}}